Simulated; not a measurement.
{"formula": "La8Bi4SbTe3", "space_group": "R-3m", "property": "Bader charges", "method": {"name": "r²SCAN+rVV10, with Bader's analysis of the density", "program": "our DFT code", "known_error": "In our tests on over 100 crystals, our DFT code's and VASP's mean charges of an element differed by 0.01 e in the median, and by about 0.3 e at most, in perchlorates, where our DFT code's match a calculation with all the electrons."}, "notes": ["A Bader charge is not an oxidation state: in a salt it's usually smaller, and in an alloy it also counts how the atoms share the space.", "Our own script averages the atoms' charges, and gives any maximum of the density on a bond between two like atoms of a non-metal or metalloid to those atoms.", "Electrons between the atoms, as in an electride, count as an atom's unless the density has a maximum there.", "The values leave out spin–orbit coupling."], "structure": {"cell": {"a": 9.277, "c": 22.65}, "sites": [["La", "6c", 0, 0, 0.251], ["La", "18h", 0.1649, 0.8351, 0.5833], ["Bi", "3a", 0, 0, 0], ["Bi", "9e", 0.5, 0, 0], ["Sb", "3b", 0, 0, 0.5], ["Te", "9d", 0.5, 0, 0.5]], "relaxed_in": "r²SCAN+rVV10", "starting_structure": "a calculated one from the Alexandria database"}, "values": {"mean_charges_e": {"La": 1.54, "Bi": -1.61, "Sb": -1.69, "Te": -1.4}, "mean_basin_volumes_Å3": {"La": 25.0, "Bi": 46.3, "Sb": 45.5, "Te": 44.1}}, "ground_state": {"method": "r²SCAN+rVV10", "program": "our DFT code", "energy_above_hull_meV_per_atom": 4, "magnetic_order": "none"}, "run_times": {"this_property": ["Our DFT code, r²SCAN+rVV10 single point with Bader charges (16 atoms, 7×7×7 k-mesh): 35 s on 16 vCPUs (AMD EPYC)."]}}